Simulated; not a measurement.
{"formula": "In8As7P", "space_group": "F-43m", "property": "point defect", "of": {"defect": "P vacancy"}, "method": {"name": "HSE06 supercell at one k-point, with the atoms held where r²SCAN+rVV10 left them after a search in PBEsol, and corrected for its size", "program": "VASP 6.6.1, with our DFT code for the band gap and the permittivities, and pydefect 0.10.1 for the correction", "known_error": "Seven anion vacancies' levels were 0.5 eV from measured ones on average."}, "notes": ["Charges from +3 to +1 were calculated, in a supercell of 64 atoms whose images lie 12.1 Å apart. There, at one mean-value k-point, away from Γ, VASP relaxed six defect structures with PBEsol, and then, with r²SCAN+rVV10, the best at each charge that the defect held. A relaxation stops, often at its first step in the second functional, once it is predicted to gain under 4 meV more in the first or 8 meV in the second, and that gain is counted. One that runs out of steps may have up to 50 meV left. The size correction (after Kumagai and Oba) uses a static permittivity of 14.5, from our DFT code's perturbation theory with r²SCAN. That functional gives this crystal a direct gap of only 0.26 eV, so the permittivity is a rough one, from a coarse k-mesh that avoids the points of high symmetry.", "VASP then ran HSE06 on one of the defect's structures and on the perfect cell, with the atoms held. Those are the states that were stable in r²SCAN or might become so, and the hybrid hasn't tested any other charge. The valence-band top is the perfect cell's highest level, moved by r²SCAN's step from its k-point to the true top, and the gap of 0.5 eV is HSE06's by our DFT code.", "A shallow level's depth isn't the hybrid's own, since the model takes its mass and permittivity from the study in r²SCAN."], "caution": "Some of these results are doubtful; see the notes after them.", "values": {"host_band_gap_eV": 0.53, "stable_charges": [1, 0], "further_charges_may_be_stable": true, "transition_levels": [{"charges": "+1/0", "above_valence_band_eV": 0.53, "below_conduction_band_eV": 0.0, "kind": "shallow donor"}]}, "structure": {"cell": {"a": 12.114}, "sites": [["In", "16e", 0.1251, 0.1251, 0.1251], ["In", "16e", 0.6228, 0.6228, 0.6228], ["As", "4a", 0, 0, 0], ["As", "24g", 0.5004, 0.25, 0.25], ["P", "4b", 0.5, 0.5, 0.5]], "relaxed_in": "r²SCAN+rVV10", "starting_structure": "an ordered model of a disordered alloy, made by putting other elements into a structure from the Materials Project or the Crystallography Open Database and relaxing it with the learned potential PET-OMat"}, "ground_state": {"method": "r²SCAN+rVV10", "program": "our DFT code", "energy_above_hull_meV_per_atom": 2, "magnetic_order": "none"}, "notes_on_the_results": {"notes": ["As the Fermi level rises through the gap, the defect's charge goes from +1 to 0. (+1/0) is shallow: no supercell had that charge, and a hydrogen-like model with a calculated band mass of 0.051 free-electron masses binds it by under 0.01 eV. No negative state was found to be stable in the gap.", "Counting from the valence-band top, the study from r²SCAN+rVV10's energies, in the same gap, has (+1/0) shallow, under 0.01 eV from the conduction-band bottom by a hydrogen-like model.", "At a charge of +1, its 4 nearest In (at first 2.58 Å away) move by up to 0.6 Å outwards and 0.4 Å inwards.", "No run was made at a charge of 0, so a deeper state there isn't ruled out. No run was made at a negative charge, since the search stops where PBEsol shows no level of the defect's own for more electrons, so such a state isn't ruled out.", "With so narrow a gap in r²SCAN the bands are far from parabolic, so the band mass is rough, and so is a shallow level's depth.", "The remaining notes are on the crystal's structure and ground state.", "In r²SCAN+rVV10, a gap as narrow as this crystal's is often half the real one, or less."]}, "run_times": {"this_property": ["Our DFT code, r²SCAN single point, 2 runs (16 atoms): 9 s (3×3×3 k-mesh) and 18 s (5×5×5 k-mesh) on 4 vCPUs (AMD EPYC).", "Our DFT code, r²SCAN single point with band energies (16 atoms, 4×4×4 k-mesh, bands at 32 k-points): 14 s on 16 vCPUs (AMD EPYC).", "Our DFT code, r²SCAN single point with band energies, 3 runs (16 atoms, 4×4×4 k-mesh): from 13 s (bands at 2 k-points) to 17 s (bands at 4 k-points) on 4 vCPUs (AMD EPYC), summing to 45 s.", "Our DFT code, HSE06 single point (16 atoms, 4×4×4 k-mesh): 1.7 min on 16 vCPUs (AMD EPYC).", "Our DFT code, HSE06 single point with band energies (16 atoms, 4×4×4 k-mesh, bands at 2 k-points): 2.8 min on 16 vCPUs (AMD EPYC).", "Our DFT code, r²SCAN DFPT permittivity and Born charges with their ground state (16 atoms, 3×3×3 k-mesh): 91 s on 16 vCPUs (AMD EPYC).", "Our DFT code, r²SCAN DFPT Γ-point phonons with their ground state (16 atoms, 3×3×3 k-mesh): 12 min on 16 vCPUs (AMD EPYC).", "pydefect, finite-size charge corrections, 8 runs: 2 to 4 s each on 4 vCPUs, summing to 23 s.", "Its runs, timed or not, include those on the perfect crystal, and the semilocal search for the defect's structures."]}}